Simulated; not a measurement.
{"formula": "SrHfO3", "space_group": "R-3", "property": "orbital make-up of the electronic states", "method": {"name": "r²SCAN, with Löwdin's projections of the states", "program": "our DFT code", "known_error": "In our tests on 61 crystals, our DFT code and VASP agreed within 0.05 eV on a centre and 1 point on a share nine times in ten, but another choice of orbitals often changes a share by 10 to 60% of itself, and typically moves a centre by 0.1 eV, or by 0.3 for an early metal's d and 0.7 for a metal's p."}, "notes": ["Our DFT code projects the states on free atoms' orbitals, made orthogonal by Löwdin's method, and our own script averages over energy, so counts and shares are approximate.", "A shell's centre is the mean energy of the middle 80% of its filled states, over all its element's atoms, and its marks are the means around their 10% and 90% points. Its count includes its share of the bonds, so a formally empty shell has one too.", "What a shell has below the lowest energy that is counted, as in the 2s bands of N, O and F, is left out, so its count can be short.", "Energies are from the valence-band top, and states are counted down to −12 eV. A shell may have gaps between its marks, so its centre is a mean and needn't be a level. Weight in a distant band can pull a mark far out, and the centre too.", "The shares of the highest filled and the lowest empty state are means over any states that are degenerate with them. Those within 0.3 eV can differ, since a flatter band nearby can outweigh that state.", "The empty d shell of Sr is projected on for the shares, and not for the counts.", "The d shell of Sr is wide enough to take in part of the neighbours' states, so its weight in the filled states can be too high.", "These states are calculated without spin–orbit coupling, which would split Hf 5d.", "The remaining notes are on the crystal's structure and ground state.", "The gap in r²SCAN is typically 20 to 30% too narrow, by our tests."], "caution": "Some of these results are doubtful; see the notes after them.", "structure": {"cell": {"a": 5.648, "c": 16.065}, "sites": [["Sr", "6c", 0, 0, 0.134], ["Hf", "6c", 0, 0, 0.3456], ["O", "18f", 0.0153, 0.4059, 0.9264]], "relaxed_in": "r²SCAN", "starting_structure": "a calculated one from the Open Quantum Materials Database"}, "values": {"filled_shells": {"Hf 5d": {"electrons_per_atom": 1.7, "centre_eV": -2.48, "lower_mark_eV": -3.2, "upper_mark_eV": -1.1}, "O 2p": {"electrons_per_atom": 5.1, "centre_eV": -1.49, "lower_mark_eV": -3.0, "upper_mark_eV": -0.2}}, "shares_within_0.3_eV_of_the_valence_band_top_percent": {"O 2p": 94, "Sr 4d": 2, "Hf 5d": 1, "the rest": 3}, "shares_within_0.3_eV_of_the_conduction_band_bottom_percent": {"Sr 4d": 10, "O 2p": 3, "the rest": 87}, "shares_of_the_highest_filled_state_percent": {"O 2p": 95, "Sr 4d": 1, "Hf 5d": 1, "the rest": 3}, "shares_of_the_lowest_empty_state_percent": {"Sr 4d": 8, "O 2p": 1, "the rest": 92}}, "ground_state": {"method": "r²SCAN", "program": "our DFT code", "energy_above_hull_meV_per_atom": 86, "magnetic_order": "none"}, "notes_on_the_results": {"notes": ["The rest of the states lies in shells that aren't named, such as most elements' outer s, or in no orbital, as between the atoms. At the conduction-band bottom it is so large that the named shells are a poor description. Most metals' empty p shells aren't projected on, so their neighbours' counts and shares take in part of that weight.", "The remaining notes are on the crystal's structure and ground state.", "The crystal lies 86 meV per atom above another structure of this formula, one from the Materials Project in space group Pnma."]}, "run_times": {"this_property": ["Our DFT code, r²SCAN single point with density of states, 2 runs (10 atoms, 6×6×6 k-mesh, 12×12×12 k-mesh for the density of states): 20 to 21 s each on 16 vCPUs (Intel Xeon).", "Of these, the runs added for the analysis of the shells (methods run: r²SCAN) used 5.3 vCPU-minutes.", "Of these, the runs added for the analysis of the band edges (methods run: r²SCAN) used 5.6 vCPU-minutes.", "A calculation may also rest on runs that weren't added for it."]}}